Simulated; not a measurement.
{"material": "amorphous SiO₂/largely crystalline HfO₂ with an oxide layer of 75% Ta and 25% Ga", "family": "dipole layers between amorphous silica and largely crystalline hafnia", "design": {"dopant": "Ga", "codopant": "Ta", "share": 75}, "added_cations_1e14_per_cm2": {"Ga": 1.81, "Ta": 5.44}, "method": "Learned potentials made this structure. NEP89 quenched the two films, and PET-MAD relaxed them, and then, with every mass set to 25 u, melted the middle of the stack at 5000 K, held it at 3200 K for 4.5 ps, cooled it to 1400 K in 9 ps and then to 100 K, and relaxed it. r²SCAN at 500 eV (PAW, Γ point, dipole correction) then relaxed it for up to 12 steps, towards 0.12 eV/Å. Atoms tagged 0 stayed where the potentials put them, and those tagged 2 moved as one body. The undoped stacks' and crystalline oxides' values were calculated beforehand in the DFT code, with the same PAW files. A threshold shift is the vacuum step of a blank, which is the same stack with a layer of HfO₂, less this stack's.", "check_against_measurements": "This method missed its check: for six elements, differences between mean shifts were 0.32 V off, where 0.25 was allowed and predicting no change gives 0.44. That supports a large change's direction, and not its size. The other quantities are unchecked. No measured shift was compared for Ga.", "limits": "There is no silicon channel, gate metal or fixed charge, and the layer was put at the interface by hand. The potentials have no explicit long-range electrostatics. PET-MAD's energies favour large dipoles more than r²SCAN's do, so it probably exaggerates differences between layers. The slab's free faces can set its gap. The melt's height is fixed by an assumed volume for each oxide, which the added thickness mostly repeats.", "note": "This is one small glass. Its step scatters from glass to glass by 0.6 to 1.2 V, depending on the layer, so only the mean of many is a prediction. A state's shares are as the DFT code divides it among the atoms, and another division would give other shares.", "zero_of_the_shifts": "The blank only adds HfO₂ to HfO₂, which should shift nothing, yet its vacuum step lies 0.26 ± 0.05 V from that of the stack with no layer, for an unknown cause. So the zero of these shifts is unsure by about that much, and those from the blank were mostly more negative than the measured ones. This layer's mean shift is negative from the blank and positive from the stack with no layer, so the calculation doesn't show which way it moves a threshold.", "threshold_shift_of_all_cells_V": {"mean": -0.124, "standard_error": 0.075, "cells": 127, "mean_from_the_stack_with_no_layer": 0.145}, "r2SCAN": {"vacuum_step_hafnia_less_silica_eV": -2.022, "slab_gap_eV": 3.482, "highest_filled_state_shares": {"O": 0.95, "Si": 0.03, "Hf": 0.0, "Ga": 0.01, "Ta": 0.0}, "lowest_empty_state_shares": {"O": 0.37, "Si": 0.0, "Hf": 0.1, "Ga": 0.01, "Ta": 0.52}, "threshold_shift_V": 0.332, "largest_force_left_eV_per_angstrom": 0.103, "dopants": {"Ga": {"effective_coordination_number": 3.95, "oxygen_bond_angstrom": 1.848, "share_of_its_oxygens_on_Si": 0.62, "share_of_its_oxygens_on_Hf": 0.25}, "Ta": {"effective_coordination_number": 4.94, "oxygen_bond_angstrom": 1.933, "share_of_its_oxygens_on_Si": 0.27, "share_of_its_oxygens_on_Hf": 0.67}}, "Si_O_Si_bridges": 42, "oxygens_on_one_Si": 12, "O_O_bonds": 0}, "structure_from_the_learned_potentials": {"cell_angstrom": [10.5, 10.5, 29.0], "elements": "O O O O O O O O O Si O O Si Si O Si Si Si O O O O O O O Si O O O O O Si O O O O O O O O O O Si Si Si O Si O O O Si O O O Si Si O O Si Si Si O Si O Si Si O O Si O Si Si O Hf O O O O O O O Hf Hf O O O Hf Hf O Hf O O O Hf Hf O Hf O O O Hf O O O O O O Hf O O O O Hf O O Hf O Hf Hf O O O O Hf O Hf O O O O O Hf O Hf Hf O Hf Hf O Hf O Hf O O Ga O O O O O O O Ta O Ta O O Ga O O O Ta O Ta O O Ta O O Ta", "tags": "10010001001010111010110111011000110111100011001000000010111011111011000022212112122111212112221111111212121121222111112212211211122222122122212211111111111111111111111111", "positions_angstrom": [[8.838, 3.511, 13.432], [7.977, 2.748, 6.675], [0.426, 9.484, 7.257], [2.097, 8.179, 14.1], [2.584, 2.646, 5.547], [4.185, 0.449, 6.008], [9.515, 9.741, 5.07], [1.603, 5.8, 9.726], [2.039, 4.202, 7.573], [7.746, 1.691, 7.87], [2.432, 2.426, 10.185], [6.371, 1.012, 7.413], [2.465, 1.086, 9.319], [0.568, 9.525, 5.63], [3.961, 5.451, 12.77], [5.318, 5.136, 9.554], [1.042, 5.709, 11.244], [9.56, 9.828, 8.045], [6.618, 0.146, 10.035], [1.297, 8.131, 5.133], [8.561, 6.457, 9.676], [3.867, 0.265, 9.619], [8.597, 4.931, 5.433], [10.067, 6.303, 11.636], [7.761, 2.274, 9.374], [7.544, 3.58, 12.469], [0.085, 3.268, 6.045], [7.607, 7.477, 11.82], [5.684, 6.348, 10.588], [8.351, 9.051, 7.289], [9.152, 0.88, 7.875], [5.559, 10.349, 6.666], [3.765, 2.843, 12.737], [7.935, 4.753, 11.424], [2.138, 6.81, 7.309], [1.187, 1.758, 13.231], [9.674, 9.205, 9.53], [7.251, 2.108, 11.866], [1.266, 4.338, 11.978], [9.245, 4.48, 8.017], [2.243, 1.184, 7.699], [7.773, 6.522, 7.384], [8.511, 6.254, 11.249], [0.986, 8.24, 12.903], [9.147, 3.828, 6.509], [1.614, 5.299, 5.25], [4.697, 4.037, 12.289], [8.038, 7.598, 5.048], [1.598, 0.23, 5.297], [6.657, 4.666, 8.644], [1.607, 3.85, 6.055], [4.051, 5.562, 8.567], [10.165, 6.702, 6.413], [6.602, 9.758, 5.526], [7.71, 1.219, 10.61], [1.216, 6.734, 5.974], [7.794, 8.34, 15.18], [2.45, 2.065, 15.684], [5.231, 9.888, 9.501], [2.69, 1.112, 6.13], [5.981, 7.628, 11.549], [1.763, 6.893, 12.211], [10.424, 10.146, 10.62], [5.222, 8.748, 10.655], [1.115, 1.674, 14.822], [8.066, 5.465, 8.565], [4.912, 4.001, 10.652], [9.174, 0.606, 11.078], [8.619, 6.443, 6.011], [5.19, 9.317, 7.898], [2.451, 5.576, 8.321], [8.099, 9.102, 5.677], [5.485, 3.916, 22.135], [4.015, 7.417, 23.522], [2.719, 2.17, 23.898], [1.694, 5.668, 20.271], [5.162, 9.166, 23.948], [4.046, 9.236, 19.813], [1.608, 3.837, 18.082], [8.014, 3.918, 21.945], [8.648, 5.929, 14.835], [6.601, 5.666, 22.426], [1.35, 2.169, 22.423], [1.566, 2.222, 20.277], [10.029, 5.35, 16.773], [9.672, 7.177, 18.889], [1.352, 9.168, 22.42], [0.448, 5.661, 18.538], [10.413, 2.166, 23.949], [2.873, 0.424, 19.736], [6.874, 5.718, 20.348], [2.72, 9.171, 23.895], [2.718, 5.672, 23.896], [4.015, 0.416, 23.525], [7.923, 3.908, 19.724], [7.029, 2.093, 20.383], [5.607, 5.519, 17.988], [1.693, 7.435, 18.32], [4.121, 5.398, 19.513], [1.316, 0.438, 18.418], [7.898, 7.508, 19.777], [2.765, 7.418, 21.938], [1.559, 9.162, 20.263], [5.16, 5.666, 23.948], [9.514, 1.697, 20.316], [7.969, 5.669, 23.902], [6.202, 3.551, 18.489], [8.45, 6.842, 16.669], [0.235, 3.919, 22.136], [6.741, 9.28, 20.234], [0.236, 7.419, 22.135], [10.413, 9.168, 23.948], [9.266, 7.418, 23.528], [9.955, 8.494, 16.706], [4.79, 7.383, 18.359], [7.833, 1.568, 16.73], [8.737, 2.797, 18.089], [0.076, 2.141, 18.745], [4.014, 3.916, 23.526], [8.015, 0.418, 21.943], [9.233, 9.303, 20.074], [7.971, 2.17, 23.903], [8.016, 7.417, 21.944], [2.86, 3.896, 19.886], [4.151, 0.459, 18.006], [6.602, 2.168, 22.428], [4.032, 2.282, 19.625], [5.356, 9.18, 16.188], [7.668, 5.654, 18.184], [2.764, 0.418, 21.939], [5.487, 0.418, 22.136], [9.267, 0.416, 23.526], [0.236, 0.418, 22.132], [1.35, 5.67, 22.422], [5.518, 9.319, 18.293], [5.161, 2.167, 23.952], [6.603, 9.168, 22.425], [0.203, 9.14, 18.693], [5.489, 7.417, 22.135], [9.265, 3.917, 23.529], [7.97, 9.17, 23.901], [3.12, 7.369, 19.726], [2.762, 3.918, 21.941], [10.412, 5.668, 23.95], [2.44, 3.751, 16.324], [9.882, 4.371, 19.6], [6.368, 6.395, 16.206], [5.881, 1.751, 16.242], [2.063, 5.106, 15.121], [4.145, 3.893, 17.134], [1.109, 0.331, 9.804], [0.041, 2.738, 15.555], [2.908, 6.363, 14.032], [4.178, 6.878, 15.21], [9.226, 4.187, 15.164], [6.754, 0.65, 18.321], [5.515, 7.886, 13.117], [2.116, 2.71, 11.968], [10.061, 8.351, 13.691], [0.565, 0.146, 15.168], [7.345, 8.267, 17.983], [4.991, 2.221, 17.77], [0.747, 9.329, 11.754], [5.911, 7.878, 15.047], [7.761, 3.45, 15.887], [9.321, 0.392, 18.109], [9.578, 9.468, 15.144], [8.409, 0.426, 15.226], [6.122, 4.044, 13.093], [8.113, 0.478, 19.849]]}, "structure_after_r2SCAN": {"cell_angstrom": [10.5, 10.5, 29.0], "elements": "O O O O O O O O O Si O O Si Si O Si Si Si O O O O O O O Si O O O O O Si O O O O O O O O O O Si Si Si O Si O O O Si O O O Si Si O O Si Si Si O Si O Si Si O O Si O Si Si O Hf O O O O O O O Hf Hf O O O Hf Hf O Hf O O O Hf Hf O Hf O O O Hf O O O O O O Hf O O O O Hf O O Hf O Hf Hf O O O O Hf O Hf O O O O O Hf O Hf Hf O Hf Hf O Hf O Hf O O Ga O O O O O O O Ta O Ta O O Ga O O O Ta O Ta O O Ta O O Ta", "tags": "10010001001010111010110111011000110111100011001000000010111011111011000022212112122111212112221111111212121121222111112212211211122222122122212211111111111111111111111111", "positions_angstrom": [[8.845, 3.374, 13.271], [7.977, 2.748, 6.675], [0.426, 9.484, 7.257], [1.972, 8.056, 14.099], [2.584, 2.646, 5.547], [4.185, 0.449, 6.008], [9.515, 9.741, 5.07], [1.57, 5.75, 9.701], [2.039, 4.202, 7.573], [7.746, 1.691, 7.87], [2.442, 2.443, 10.163], [6.371, 1.012, 7.413], [2.455, 1.093, 9.313], [0.568, 9.525, 5.63], [3.91, 5.398, 12.703], [5.309, 5.101, 9.534], [1.017, 5.661, 11.213], [9.56, 9.828, 8.045], [6.6, 0.116, 10.005], [1.297, 8.131, 5.133], [8.547, 6.461, 9.681], [3.845, 0.255, 9.622], [8.597, 4.931, 5.433], [10.026, 6.176, 11.632], [7.745, 2.267, 9.375], [7.488, 3.527, 12.401], [0.085, 3.268, 6.045], [7.561, 7.424, 11.822], [5.66, 6.313, 10.556], [8.351, 9.051, 7.289], [9.152, 0.88, 7.875], [5.559, 10.349, 6.666], [3.761, 2.789, 12.73], [7.867, 4.71, 11.365], [2.138, 6.81, 7.309], [1.151, 1.656, 13.119], [9.682, 9.213, 9.534], [7.132, 2.06, 11.826], [1.325, 4.343, 12.024], [9.245, 4.48, 8.017], [2.243, 1.184, 7.699], [7.773, 6.522, 7.384], [8.471, 6.205, 11.244], [0.938, 8.197, 12.848], [9.147, 3.828, 6.509], [1.614, 5.299, 5.25], [4.676, 3.994, 12.261], [8.038, 7.598, 5.048], [1.598, 0.23, 5.297], [6.657, 4.666, 8.644], [1.607, 3.85, 6.055], [4.051, 5.562, 8.567], [10.165, 6.702, 6.413], [6.602, 9.758, 5.526], [7.67, 1.192, 10.59], [1.216, 6.734, 5.974], [7.682, 8.153, 15.05], [2.379, 1.842, 15.577], [5.206, 9.879, 9.486], [2.69, 1.112, 6.13], [5.945, 7.588, 11.494], [1.731, 6.904, 12.098], [10.407, 10.17, 10.625], [5.202, 8.721, 10.617], [1.043, 1.476, 14.699], [8.066, 5.465, 8.565], [4.908, 3.96, 10.629], [9.133, 0.602, 11.082], [8.619, 6.443, 6.011], [5.19, 9.317, 7.898], [2.451, 5.576, 8.321], [8.099, 9.102, 5.677], [5.348, 3.668, 21.948], [3.879, 7.169, 23.335], [2.583, 1.922, 23.71], [1.548, 5.424, 20.098], [5.025, 8.918, 23.76], [3.892, 9.001, 19.634], [1.47, 3.614, 17.915], [7.878, 3.67, 21.758], [8.545, 5.728, 14.686], [6.465, 5.418, 22.238], [1.214, 1.922, 22.235], [1.425, 1.986, 20.088], [9.908, 5.128, 16.622], [9.505, 6.93, 18.694], [1.215, 8.92, 22.233], [0.305, 5.426, 18.385], [10.276, 1.918, 23.762], [2.723, 0.192, 19.541], [6.732, 5.475, 20.165], [2.584, 8.923, 23.707], [2.582, 5.425, 23.709], [3.878, 0.169, 23.338], [7.766, 3.677, 19.525], [6.889, 1.846, 20.188], [5.451, 5.282, 17.768], [1.551, 7.192, 18.15], [3.967, 5.164, 19.315], [1.16, 0.197, 18.237], [7.744, 7.277, 19.595], [2.628, 7.17, 21.75], [1.415, 8.919, 20.079], [5.023, 5.418, 23.76], [9.389, 1.438, 20.129], [7.833, 5.422, 23.714], [6.041, 3.308, 18.286], [8.326, 6.63, 16.511], [0.098, 3.671, 21.948], [6.592, 9.048, 20.052], [0.099, 7.171, 21.947], [10.277, 8.92, 23.76], [9.129, 7.17, 23.34], [9.849, 8.276, 16.542], [4.66, 7.15, 18.187], [7.668, 1.358, 16.529], [8.578, 2.542, 17.922], [-0.068, 1.906, 18.56], [3.877, 3.668, 23.338], [7.879, 0.17, 21.756], [9.082, 9.054, 19.885], [7.835, 1.922, 23.715], [7.88, 7.169, 21.756], [2.721, 3.662, 19.706], [3.989, 0.229, 17.825], [6.466, 1.921, 22.24], [3.884, 2.051, 19.43], [5.227, 9.016, 16.05], [7.507, 5.398, 17.989], [2.628, 0.171, 21.752], [5.35, 0.171, 21.948], [9.131, 0.169, 23.339], [0.1, 0.17, 21.944], [1.214, 5.422, 22.234], [5.369, 9.1, 18.131], [5.025, 1.919, 23.765], [6.466, 8.92, 22.238], [0.057, 8.896, 18.514], [5.352, 7.169, 21.947], [9.128, 3.67, 23.342], [7.834, 8.923, 23.713], [2.986, 7.131, 19.54], [2.626, 3.671, 21.754], [10.276, 5.421, 23.763], [2.285, 3.557, 16.153], [9.726, 4.129, 19.419], [6.254, 6.187, 16.03], [5.722, 1.535, 16.039], [1.916, 4.95, 15.012], [4.005, 3.702, 16.933], [1.089, 0.37, 9.821], [-0.01, 2.554, 15.449], [2.767, 6.228, 13.946], [4.051, 6.699, 15.127], [9.155, 3.993, 15.032], [6.602, 0.413, 18.132], [5.402, 7.799, 13.034], [2.12, 2.676, 11.942], [9.956, 8.182, 13.54], [0.446, -0.037, 14.998], [7.203, 8.037, 17.813], [4.814, 1.998, 17.552], [0.726, 9.363, 11.775], [5.788, 7.705, 14.931], [7.666, 3.232, 15.692], [9.163, 0.148, 17.919], [9.451, 9.275, 14.996], [8.288, 0.241, 15.041], [6.1, 4.028, 13.073], [7.973, 0.243, 19.647]]}, "run_times": ["melt and quench of 2 cells with the learned potential PET-MAD, 64 runs (170 atoms): 2,412 to 5,219 s each on 4 vCPUs (AMD EPYC, Intel Xeon).", "r²SCAN relaxation, 128 runs (170 atoms): 120 to 754 s each on 16 vCPUs (AMD EPYC, Intel Xeon).", "HSE06 single point, 4 runs (170 atoms): 473 to 785 s each on 16 vCPUs (AMD EPYC, Intel Xeon)."]}